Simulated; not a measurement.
{"formula": "Cs4RbI5", "space_group": "Immm", "property": "band gap", "method": {"name": "HSE06, without phonons or spin–orbit coupling, but for the values that name the coupling", "program": "dft"}, "notes": ["The change that spin–orbit coupling makes to the gap is from HSE06 made self-consistent with it."], "values": {"band_gap_eV": 4.95, "gap_type": "direct", "valence_top_at": "Γ", "conduction_bottom_at": "Γ", "least_direct_gap_eV": 4.95, "band_gap_with_spin_orbit_eV": 4.61, "least_direct_gap_with_spin_orbit_eV": 4.61}, "structure": {"cell": {"a": 5.363, "b": 7.612, "c": 26.919}, "sites": [["Cs", "4i", 0, 0, 0.1965], ["Cs", "4i", 0, 0, 0.4], ["Rb", "2a", 0, 0, 0], ["I", "2d", 0.5, 0, 0.5], ["I", "4j", 0.5, 0, 0.0938], ["I", "4j", 0.5, 0, 0.2981]], "relaxed_in": "r²SCAN+rVV10", "starting_structure": "a calculated one from the Alexandria database"}, "ground_state": {"method": "r²SCAN+rVV10", "program": "dft", "energy_above_hull_meV_per_atom": 36, "band_gap_eV": 4.41, "band_gap_with_spin_orbit_eV": 4.11, "magnetic_order": "none"}, "notes_on_the_results": {"on_the_method": {"known_error": "In our tests on ten ionic halides to which it gave 4 to 6 eV, HSE06 was 1.1 to 2.6 eV narrower than the measured band gap."}}, "run_times": {"this_property": ["HSE06 single point with band energies (10 atoms, 15 k-points, bands at 6 k-points): 34 s on 16 vCPUs (Intel Xeon).", "HSE06 single point (10 atoms, 9 k-points): 12 s on 16 vCPUs (Intel Xeon).", "HSE06+SOC single point (10 atoms, 9 k-points): 70 s on 16 vCPUs (Intel Xeon).", "Together these used 31 vCPU-minutes."]}}